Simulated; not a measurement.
{"material": "amorphous SiO₂/largely crystalline HfO₂ with an oxide layer of 50% Nb and 50% Sn", "family": "dipole layers between amorphous silica and largely crystalline hafnia", "design": {"dopant": "Sn", "codopant": "Nb", "share": 50}, "added_cations_1e14_per_cm2": {"Nb": 3.63, "Sn": 3.63}, "method": "Learned potentials made this structure. NEP89 quenched the two films, and PET-MAD relaxed them, and then, with every mass set to 25 u, melted the middle of the stack at 5000 K, held it at 3200 K for 4.5 ps, cooled it to 1400 K in 9 ps and then to 100 K, and relaxed it. r²SCAN at 500 eV (PAW, Γ point, dipole correction) then relaxed it for up to 12 steps, towards 0.12 eV/Å. Atoms tagged 0 stayed where the potentials put them, and those tagged 2 moved as one body. The undoped stacks' and crystalline oxides' values were calculated beforehand in the DFT code, with the same PAW files. A threshold shift is the vacuum step of a blank, which is the same stack with a layer of HfO₂, less this stack's.", "check_against_measurements": "This method missed its check: for six elements, differences between mean shifts were 0.32 V off, where 0.25 was allowed and predicting no change gives 0.44. That supports a large change's direction, and not its size. The other quantities are unchecked. No measured shift was compared for Nb. No measured shift was compared for Sn.", "limits": "There is no silicon channel, gate metal or fixed charge, and the layer was put at the interface by hand. The potentials have no explicit long-range electrostatics. PET-MAD's energies favour large dipoles more than r²SCAN's do, so it probably exaggerates differences between layers. The slab's free faces can set its gap. The melt's height is fixed by an assumed volume for each oxide, which the added thickness mostly repeats.", "note": "This is one small glass. Its step scatters from glass to glass by 0.6 to 1.2 V, depending on the layer, so only the mean of many is a prediction. A state's shares are as the DFT code divides it among the atoms, and another division would give other shares.", "zero_of_the_shifts": "The blank only adds HfO₂ to HfO₂, which should shift nothing, yet its vacuum step lies 0.26 ± 0.05 V from that of the stack with no layer, for an unknown cause. So the zero of these shifts is unsure by about that much, and those from the blank were mostly more negative than the measured ones. This layer's mean shift is negative from the blank and positive from the stack with no layer, so the calculation doesn't show which way it moves a threshold.", "threshold_shift_of_all_cells_V": {"mean": -0.095, "standard_error": 0.073, "cells": 119, "mean_from_the_stack_with_no_layer": 0.182}, "r2SCAN": {"vacuum_step_hafnia_less_silica_eV": -0.464, "slab_gap_eV": 1.767, "highest_filled_state_shares": {"Si": 0.0, "O": 0.95, "Hf": 0.05, "Sn": 0.0, "Nb": 0.0}, "lowest_empty_state_shares": {"Si": 0.04, "O": 0.53, "Hf": 0.01, "Sn": 0.39, "Nb": 0.03}, "threshold_shift_V": -1.331, "largest_force_left_eV_per_angstrom": 0.62, "dopants": {"Nb": {"effective_coordination_number": 4.31, "oxygen_bond_angstrom": 1.892, "share_of_its_oxygens_on_Si": 0.18, "share_of_its_oxygens_on_Hf": 0.53}, "Sn": {"effective_coordination_number": 4.53, "oxygen_bond_angstrom": 2.0, "share_of_its_oxygens_on_Si": 0.53, "share_of_its_oxygens_on_Hf": 0.35}}, "Si_O_Si_bridges": 42, "oxygens_on_one_Si": 12, "O_O_bonds": 0}, "structure_from_the_learned_potentials": {"cell_angstrom": [10.5, 10.5, 30.0], "elements": "Si O O Si O O Si O O O O O O O O O O O Si Si O Si O O O O Si Si O O Si O O Si Si O Si O Si Si O O O O Si Si O O O O O O O Si Si O O O Si Si Si O O Si O O O Si O O O Si O O O O Hf O O O O Hf O O O O Hf O O O O O O Hf O Hf O O Hf O O O O Hf Hf Hf Hf Hf O Hf Hf Hf Hf O Hf Hf Hf O Hf O O O O Hf O Hf O O O O O O O O O O Hf O O Hf O Hf O O Sn Nb O Nb O O Nb O O O Sn O O O O Sn Sn O O O O O O Nb O O", "tags": "00100110100011011001000010011011101100100111100001101101110010010111010111121121111211222212122221221222112121112122112211122111221212221122211211111111111111111111111111", "positions_angstrom": [[9.808, 4.388, 6.265], [6.827, 3.411, 8.059], [1.637, 9.071, 13.467], [0.954, 9.727, 6.713], [6.502, 7.398, 5.717], [4.9, 6.893, 10.139], [2.901, 4.458, 9.448], [2.878, 5.903, 8.621], [8.621, 7.461, 10.042], [0.759, 0.532, 5.727], [5.803, 4.938, 6.269], [9.678, 7.114, 7.721], [2.99, 4.623, 11.051], [4.351, 9.558, 11.328], [9.866, 4.404, 7.88], [3.125, 8.462, 9.326], [9.085, 6.058, 16.729], [4.779, 7.23, 7.554], [6.358, 0.833, 6.701], [8.28, 2.057, 10.557], [8.28, 4.0, 5.871], [10.03, 7.358, 6.158], [0.396, 3.266, 5.773], [7.738, 0.859, 7.6], [6.234, 4.774, 10.405], [0.888, 8.255, 6.032], [6.811, 3.658, 6.463], [3.244, 5.228, 12.549], [6.668, 10.362, 12.155], [4.859, 0.7, 7.417], [10.397, 4.196, 9.38], [1.771, 10.063, 11.021], [8.394, 1.874, 12.16], [3.263, 0.778, 7.851], [5.912, 3.535, 9.4], [5.544, 0.622, 15.706], [3.914, 7.117, 8.897], [10.159, 9.804, 7.735], [5.151, 10.036, 12.631], [6.037, 6.415, 6.912], [4.265, 3.652, 8.878], [6.804, 7.026, 11.93], [6.678, 2.314, 10.218], [1.463, 3.722, 9.219], [5.714, 6.077, 11.246], [0.844, 1.93, 6.578], [7.196, 6.24, 8.071], [6.655, 10.052, 5.72], [10.175, 5.834, 5.591], [9.178, 6.384, 12.444], [9.311, 3.252, 10.131], [2.39, 1.992, 7.141], [2.29, 6.494, 12.817], [3.157, 9.781, 10.284], [7.415, 8.677, 6.114], [10.113, 10.328, 12.419], [10.447, 5.575, 10.239], [3.354, 0.672, 9.447], [9.21, 0.554, 8.246], [8.287, 7.394, 8.489], [9.801, 6.833, 11.012], [6.299, 2.237, 5.856], [8.869, 8.301, 5.47], [0.84, 9.326, 12.108], [10.222, 1.77, 7.777], [8.416, 3.608, 15.31], [4.498, 8.333, 18.817], [5.016, 1.683, 14.502], [7.6, 8.695, 7.756], [8.886, 0.701, 9.823], [2.43, 9.941, 7.381], [7.875, 7.121, 13.151], [6.242, 0.017, 20.884], [5.297, 5.268, 16.114], [6.366, 5.237, 20.882], [6.236, 8.978, 24.519], [6.234, 3.963, 19.184], [2.455, 7.956, 20.092], [2.738, 8.981, 24.521], [2.546, 5.477, 20.879], [9.644, 5.612, 20.798], [6.323, 9.218, 19.211], [0.835, 10.138, 18.978], [4.483, 6.575, 22.517], [2.693, 1.257, 18.724], [2.864, 3.528, 17.267], [4.481, 2.577, 24.093], [9.734, 6.539, 24.478], [0.985, 9.3, 22.708], [2.734, 3.726, 24.53], [6.12, 2.558, 20.77], [6.232, 1.284, 24.464], [6.163, 7.778, 20.615], [2.735, 10.415, 22.987], [0.977, 1.329, 22.508], [6.237, 10.416, 22.991], [4.48, 1.325, 22.507], [8.987, 1.581, 17.155], [9.736, 10.419, 22.994], [9.736, 8.983, 24.525], [0.774, 3.078, 19.479], [4.486, 9.298, 22.702], [7.985, 1.328, 22.511], [4.486, 7.831, 24.097], [1.206, 1.421, 20.283], [7.856, 1.521, 20.399], [0.982, 2.577, 24.098], [2.583, 4.019, 19.273], [6.229, 3.726, 24.52], [0.861, 6.689, 20.305], [7.854, 6.52, 20.306], [4.165, 1.727, 17.316], [7.987, 7.832, 24.098], [7.142, 5.689, 18.463], [6.233, 5.166, 22.997], [2.733, 5.167, 23.003], [4.257, 6.867, 20.293], [3.121, 4.206, 13.768], [0.985, 7.833, 24.103], [9.733, 1.287, 24.468], [3.893, 2.439, 15.375], [2.902, 10.497, 20.842], [6.257, 2.632, 14.215], [9.735, 5.169, 23.004], [7.988, 6.577, 22.516], [2.92, 9.668, 18.84], [8.075, 3.14, 19.392], [8.029, 0.002, 19.023], [7.985, 4.051, 22.711], [7.989, 9.3, 22.705], [0.099, 7.737, 18.544], [2.735, 6.538, 24.474], [2.808, 2.674, 20.905], [2.731, 1.284, 24.459], [0.984, 4.053, 22.716], [6.238, 6.536, 24.468], [6.918, 6.325, 16.502], [1.708, 5.676, 15.737], [4.48, 4.048, 22.705], [7.983, 2.58, 24.098], [9.732, 3.728, 24.53], [4.427, 1.486, 20.443], [6.218, 2.662, 17.319], [0.981, 6.58, 22.52], [7.645, 3.926, 13.412], [8.343, 0.031, 13.058], [1.284, 5.591, 18.561], [9.631, 9.351, 19.418], [8.086, 8.092, 18.964], [3.387, 10.146, 16.846], [7.701, 2.09, 16.141], [7.425, 6.36, 14.487], [3.591, 7.542, 15.615], [4.46, 0.907, 13.206], [4.776, 9.113, 15.775], [8.187, 0.693, 14.716], [0.52, 7.916, 15.842], [4.825, 5.621, 12.498], [8.272, 8.649, 13.444], [3.463, 4.566, 15.697], [1.973, 7.449, 14.532], [5.168, 8.959, 13.82], [0.341, 8.002, 11.306], [9.756, 0.501, 20.801], [6.297, 8.233, 16.772], [4.457, 2.944, 19.008], [5.001, 0.328, 18.741], [0.3, 6.498, 17.04], [4.363, 5.388, 19.061], [9.861, 8.289, 20.889]]}, "structure_after_r2SCAN": {"cell_angstrom": [10.5, 10.5, 30.0], "elements": "Si O O Si O O Si O O O O O O O O O O O Si Si O Si O O O O Si Si O O Si O O Si Si O Si O Si Si O O O O Si Si O O O O O O O Si Si O O O Si Si Si O O Si O O O Si O O O Si O O O O Hf O O O O Hf O O O O Hf O O O O O O Hf O Hf O O Hf O O O O Hf Hf Hf Hf Hf O Hf Hf Hf Hf O Hf Hf Hf O Hf O O O O Hf O Hf O O O O O O O O O O Hf O O Hf O Hf O O Sn Nb O Nb O O Nb O O O Sn O O O O Sn Sn O O O O O O Nb O O", "tags": "00100110100011011001000010011011101100100111100001101101110010010111010111121121111211222212122221221222112121112122112211122111221212221122211211111111111111111111111111", "positions_angstrom": [[9.808, 4.388, 6.265], [6.827, 3.411, 8.059], [1.518, 8.73, 13.606], [0.954, 9.727, 6.713], [6.502, 7.398, 5.717], [4.939, 6.856, 10.096], [2.898, 4.435, 9.416], [2.878, 5.903, 8.621], [8.682, 7.397, 10.041], [0.759, 0.532, 5.727], [5.803, 4.938, 6.269], [9.678, 7.114, 7.721], [2.982, 4.498, 11.022], [4.554, 9.478, 11.136], [9.866, 4.404, 7.88], [3.087, 8.435, 9.338], [8.911, 5.562, 16.417], [4.779, 7.23, 7.554], [6.358, 0.833, 6.701], [8.301, 2.092, 10.558], [8.28, 4.0, 5.871], [10.03, 7.358, 6.158], [0.396, 3.266, 5.773], [7.738, 0.859, 7.6], [6.143, 4.645, 10.501], [0.888, 8.255, 6.032], [6.811, 3.658, 6.463], [3.162, 5.041, 12.552], [6.908, 10.024, 12.079], [4.859, 0.7, 7.417], [10.467, 4.128, 9.32], [1.941, 9.925, 11.272], [8.403, 2.084, 12.213], [3.263, 0.778, 7.851], [5.892, 3.479, 9.395], [5.606, 0.208, 15.588], [3.914, 7.117, 8.897], [10.159, 9.804, 7.735], [5.313, 9.791, 12.506], [6.037, 6.415, 6.912], [4.265, 3.652, 8.878], [6.833, 6.785, 11.894], [6.7, 2.26, 10.196], [1.509, 3.626, 9.136], [5.603, 5.987, 11.248], [0.844, 1.93, 6.578], [7.196, 6.24, 8.071], [6.655, 10.052, 5.72], [10.175, 5.834, 5.591], [9.279, 5.983, 12.203], [9.351, 3.265, 10.123], [2.39, 1.992, 7.141], [1.989, 6.087, 12.856], [3.204, 9.737, 10.303], [7.415, 8.677, 6.114], [10.04, 9.991, 12.44], [10.64, 5.542, 10.072], [3.281, 0.634, 9.461], [9.21, 0.554, 8.246], [8.287, 7.394, 8.489], [9.917, 6.697, 10.883], [6.299, 2.237, 5.856], [8.869, 8.301, 5.47], [0.917, 9.1, 12.192], [10.222, 1.77, 7.777], [8.65, 2.833, 15.395], [4.255, 7.684, 18.675], [5.064, 1.334, 14.474], [7.6, 8.695, 7.756], [8.91, 0.725, 9.852], [2.43, 9.941, 7.381], [7.957, 6.463, 12.994], [5.98, -0.623, 20.784], [5.312, 4.793, 16.026], [6.176, 4.609, 20.802], [5.991, 8.299, 24.432], [6.028, 3.309, 19.188], [2.191, 7.289, 19.934], [2.493, 8.302, 24.433], [2.309, 4.806, 20.761], [9.411, 4.939, 20.691], [6.058, 8.591, 19.129], [0.576, 9.421, 18.864], [4.237, 5.896, 22.429], [2.374, 0.591, 18.455], [2.738, 2.995, 17.146], [4.236, 1.899, 24.005], [9.489, 5.86, 24.39], [0.739, 8.621, 22.62], [2.489, 3.047, 24.443], [5.891, 1.924, 20.727], [5.987, 0.606, 24.376], [5.906, 7.143, 20.511], [2.49, 9.736, 22.9], [0.732, 0.651, 22.42], [5.991, 9.737, 22.903], [4.235, 0.646, 22.42], [8.853, 0.816, 17.243], [9.49, 9.741, 22.906], [9.491, 8.304, 24.438], [0.557, 2.411, 19.31], [4.24, 8.619, 22.614], [7.74, 0.65, 22.424], [4.241, 7.153, 24.01], [0.968, 0.77, 20.149], [7.62, 0.864, 20.348], [0.737, 1.899, 24.01], [2.364, 3.354, 19.186], [5.984, 3.047, 24.433], [0.618, 6.008, 20.255], [7.654, 5.941, 20.3], [3.906, 1.12, 17.224], [7.742, 7.153, 24.011], [6.984, 5.041, 18.423], [5.988, 4.487, 22.909], [2.488, 4.488, 22.916], [4.011, 6.223, 20.199], [3.266, 3.934, 13.696], [0.74, 7.155, 24.015], [9.487, 0.608, 24.381], [3.85, 1.982, 15.277], [2.683, 9.828, 20.652], [6.22, 2.418, 14.232], [9.489, 4.49, 22.916], [7.743, 5.899, 22.428], [2.674, 9.012, 18.719], [7.866, 2.465, 19.327], [7.757, -0.65, 18.95], [7.74, 3.373, 22.623], [7.743, 8.622, 22.618], [-0.216, 7.018, 18.484], [2.49, 5.86, 24.386], [2.574, 1.975, 20.757], [2.485, 0.605, 24.371], [0.738, 3.374, 22.628], [5.992, 5.857, 24.381], [6.856, 5.822, 16.666], [1.665, 5.213, 15.723], [4.235, 3.37, 22.618], [7.738, 1.901, 24.01], [9.487, 3.05, 24.442], [4.228, 0.819, 20.377], [6.148, 2.104, 17.277], [0.735, 5.902, 22.432], [7.867, 3.265, 13.696], [8.373, -0.784, 13.197], [1.052, 4.926, 18.45], [9.361, 8.7, 19.341], [7.816, 7.435, 18.812], [3.315, 9.58, 16.606], [7.611, 1.42, 16.267], [7.523, 5.23, 13.987], [3.669, 7.019, 15.256], [4.676, 0.672, 13.064], [4.746, 8.626, 15.605], [8.14, 0.168, 14.662], [0.539, 7.46, 16.012], [4.64, 5.715, 12.476], [8.308, 7.892, 13.728], [3.438, 4.116, 15.674], [1.857, 7.029, 14.595], [5.303, 8.689, 13.664], [0.424, 7.86, 11.277], [9.519, -0.182, 20.687], [6.218, 7.754, 16.648], [4.251, 2.269, 18.914], [4.764, -0.29, 18.62], [0.149, 5.888, 17.003], [4.178, 4.751, 18.973], [9.517, 7.595, 20.795]]}, "run_times": ["melt and quench of 2 cells with the learned potential PET-MAD, 64 runs (170 atoms): 2,131 to 8,545 s each on 4 vCPUs (AMD EPYC, Intel Xeon).", "r²SCAN relaxation, 128 runs (170 atoms): 104 to 881 s each on 16 vCPUs (AMD EPYC, Intel Xeon).", "HSE06 single point, 3 runs (170 atoms): 659 to 1,040 s each on 16 vCPUs (AMD EPYC, Intel Xeon)."]}